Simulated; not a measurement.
{"title": "SiH₂Cl₂(g) → SiH₂Cl* + Cl*, at neighbouring atoms of two dimers in one row (bare Si and bare Si) on otherwise H-covered Si(001)-2×1", "sort": "dissociative adsorption", "process": "epitaxy on Si from the vapour, or its doping, pretreatment or contamination", "equation": "SiH₂Cl₂(g) → SiH₂Cl* + Cl*", "surface": "H-covered Si(001)-2×1: rows of dimers, eight to a cell. Each dangling bond bears H, except at the reacting site. The site is neighbouring atoms of two dimers in one row (Si and Si), which are bare. What it costs to uncover a site isn't counted. In the equation, * marks a group on the surface.", "molecules": ["dichlorosilane"], "series": [{"series": "dissociative adsorption, as the site changes (reaction: SiH₂Cl₂(g) → SiH₂Cl* + Cl*; crystal: Si; face: (001)-2×1; cover of the other sites: H)", "what_changes": "the site", "here": "at neighbouring atoms of two dimers in one row (bare Si and bare Si)"}, {"series": "dissociative adsorption, as the site's atoms change (reaction: SiH₂Cl₂(g) → SiH₂Cl* + Cl*; crystal: Si; face: (001)-2×1; cover of the other sites: H; site: neighbouring atoms of two dimers in one row)", "what_changes": "the site's atoms", "here": "at neighbouring atoms of two dimers in one row (bare Si and bare Si)"}, {"series": "dissociative adsorption, as the reaction changes (crystal: Si; face: (001)-2×1; cover of the other sites: H; at neighbouring atoms of two dimers in one row (bare Si and bare Si))", "what_changes": "the reaction", "here": "SiH₂Cl₂(g) → SiH₂Cl* + Cl*"}], "method": {"slab": "The slab has 7 atomic layers, and was built at the bulk's r²SCAN+rVV10 lattice constants. Its lowest two layers are held, as is the underside's ending of H. The top's reconstruction and cover were chosen, and weren't tested against others. For this record DFT relaxed all but the 64 held atoms of the slab's 158 (Si₁₁₂H₄₆), in a periodic cell of 15.37 by 15.37 Å at 90° (2.36 nm²) that is 27.5 Å high.", "dft": "Plane-wave PAW DFT in our DFT code, with a cutoff of 510 eV (around which the plane waves fade out), the single k-point (0.25, 0.25), Gaussian smearing of 0.02 eV and a dipole correction. Each gas is one molecule in a box, at the same cutoff. Structures were converged on r²SCAN+rVV10's own forces, to 0.03 eV/Å unless a doubt says otherwise, by our optimiser, in which a learned potential only chooses the next point. Each energy is then a single point with a search for lower electronic states, magnetic ones included. The values in HSE06-D3(BJ), rev-vdW-DF2 and RPBE are such single points on r²SCAN+rVV10's structures, and not those methods' own minima or saddles. RPBE has no dispersion term, so can put a state that dispersion binds, as it does a large adsorbed molecule, far too high.", "search": "Paths were searched with the potential PET-MAD (PET-MAD-S 1.6, learned from r²SCAN without spin), with D3(BJ) added. From 2 choices of reacting atoms it relaxed 112 poses with the bonds half made, tried to climb from 19 of them to saddles, and drove the bonds from 10 other starts, and found 9 paths, repeats included. 3 of the lowest paths were then tried in DFT. The record gives one that runs downhill from the gas if there is one, and otherwise the lowest, preferring those without side reactions. Each saddle has a negative curvature in DFT, and was followed down on both sides. A lower path, or another reaction altogether, may exist. Any barrier between the gas and the path's start wasn't searched for in DFT.", "zero_point_terms": "They are harmonic, from the vibrations of 14 atoms at and around the reacting bonds, with all the others held. Each is for r²SCAN+rVV10's own states, and needn't suit a method whose value is between others."}, "known_errors": ["This sort of step missed our check against measurements. Against 3 measured activation energies of hydrides' and HCl's sticking on Si(001) and Ge(001), with zero-point terms added and the lowest of our mechanisms for each, r²SCAN+rVV10 was off by 0.33 eV on average (98% of their mean size), and too low in each. On the same structures the error was 0.26 eV (77%) in HSE06-D3(BJ), 0.21 eV (62%) in rev-vdW-DF2, 0.19 eV (57%) in RPBE. An apparent activation energy of sticking is only a rough measure of the saddle's energy from the gas.", "In 94 random steps of this kind, a second search with two to four times the tries found a path more than 0.1 eV lower, or one with no barrier, in 6, where barriers averaged 1.0 eV. Six slower ones hadn't ended, and neither search can find a mechanism that wasn't among its routes.", "On our structures, mostly of non-metals, VASP's single points repeated 133 of r²SCAN+rVV10's barriers to 0.008 eV on average (1% of their mean size), and 159 reaction energies to 0.012 eV (1%). A finer k-mesh moved such values by under 0.01 eV on average (under 1%), and by 0.17 eV at most.", "Energies are electronic ones, extrapolated to no smearing, with no zero-point, thermal or entropy terms and no spin–orbit coupling. They hold for this slab and coverage, and the slab's size wasn't varied for this case."], "reacting_bonds": {"site_and_mechanism": "SiH₂Cl goes to a surface Si atom and Cl to the other", "bonds_to_form": ["Si159–Si11", "Cl160–Si15"], "bonds_to_break": ["Si159–Cl160"]}, "outcome": "One saddle was found on the path.", "values": [{"quantity": "barrier", "definition": "The energy of the saddle less that of the adsorbed complex. The path itself starts 0.21 eV above the latter, and no barrier between those two was calculated.", "eV": {"r²SCAN+rVV10": 0.35, "HSE06-D3(BJ)": 0.29, "rev-vdW-DF2": 0.14, "RPBE": 0.25}, "agreement": "The slab's 3 methods with dispersion span 0.21 eV, or 60% of r²SCAN+rVV10's value.", "zero_point_term_to_add_eV": {"r²SCAN+rVV10": -0.01}}, {"quantity": "saddle's energy from the gas", "definition": "The energy of the saddle less that of the reactants apart. It's negative where the saddle lies below the gas's level.", "eV": {"r²SCAN+rVV10": -0.02, "HSE06-D3(BJ)": -0.26, "rev-vdW-DF2": -0.25, "RPBE": 0.5}, "agreement": "The slab's 3 methods with dispersion agree on the sign, and span 0.24 eV.", "zero_point_term_to_add_eV": {"r²SCAN+rVV10": 0.0}}, {"quantity": "reverse barrier", "definition": "The energy of the saddle less that of the path's end.", "eV": {"r²SCAN+rVV10": 2.5, "HSE06-D3(BJ)": 2.48, "rev-vdW-DF2": 2.3, "RPBE": 2.31}, "agreement": "The slab's 3 methods with dispersion span 0.20 eV, or 8% of r²SCAN+rVV10's value.", "zero_point_term_to_add_eV": {"r²SCAN+rVV10": -0.03}}, {"quantity": "largest rise", "definition": "Each method's own largest rise from one state to a later one, between the reactants and the products, among the states that it calculated. In r²SCAN+rVV10 it's from the adsorbed complex to the saddle.", "eV": {"r²SCAN+rVV10": 0.35, "HSE06-D3(BJ)": 0.29, "rev-vdW-DF2": 0.14, "RPBE": 0.5}, "agreement": "The slab's 3 methods with dispersion span 0.21 eV, or 60% of r²SCAN+rVV10's value.", "zero_point_term_to_add_eV": {"r²SCAN+rVV10": -0.01}}, {"quantity": "adsorption energy", "definition": "The energy of the adsorbed complex less that of the reactants apart. It's negative where the gas binds, before it reacts. Only places near the reacting sites were searched.", "eV": {"r²SCAN+rVV10": -0.37, "HSE06-D3(BJ)": -0.54, "rev-vdW-DF2": -0.39, "RPBE": 0.25}, "agreement": "The slab's 3 methods with dispersion agree on the sign, and span 0.17 eV, or 46% of r²SCAN+rVV10's value. RPBE, without dispersion, has the opposite sign to r²SCAN+rVV10.", "zero_point_term_to_add_eV": {"r²SCAN+rVV10": 0.01}}, {"quantity": "reaction energy", "definition": "The energy of the path's end less that of the reactants apart. It's negative where the step releases energy. The product is the minimum in which this path ends, and may not be the lowest.", "eV": {"r²SCAN+rVV10": -2.52, "HSE06-D3(BJ)": -2.74, "rev-vdW-DF2": -2.54, "RPBE": -1.81}, "agreement": "The slab's 3 methods with dispersion agree on the sign, and span 0.22 eV, or 9% of r²SCAN+rVV10's value. RPBE, without dispersion, has the same sign as r²SCAN+rVV10.", "zero_point_term_to_add_eV": {"r²SCAN+rVV10": 0.02}}], "rate_constants": {"about": "log₁₀ of rates in s⁻¹ over one saddle at one site, by harmonic transition-state theory. Each takes its method's energies, and r²SCAN+rVV10's quantum vibrations of the atoms that the zero-point terms cover, with those under 50 cm⁻¹ raised to that. The spread is that of the methods with dispersion. It isn't the whole error, since tunnelling, other paths, anharmonic motion and the other atoms' entropy are left out. None is given where a barrier is too low for the theory, or from a molecule that the method binds by under 3kT. They haven't been checked against measurements, and aren't rates of growth or etching.", "tables": [{"of": "From the gas over the saddle. It's for a free site and an ideal gas at 1 Torr, and holds while adsorbed molecules mostly desorb again. None is given where they would mostly fill the site.", "rates": [{"celsius": 400, "log10_per_second": {"r²SCAN+rVV10": 1.1, "HSE06-D3(BJ)": 2.8, "rev-vdW-DF2": 2.7, "RPBE": -2.9}, "spread_in_decades": 1.7}, {"celsius": 600, "log10_per_second": {"r²SCAN+rVV10": 1.2, "HSE06-D3(BJ)": 2.6, "rev-vdW-DF2": 2.5, "RPBE": -1.8}, "spread_in_decades": 1.4}, {"celsius": 800, "log10_per_second": {"r²SCAN+rVV10": 1.4, "HSE06-D3(BJ)": 2.5, "rev-vdW-DF2": 2.4, "RPBE": -1.1}, "spread_in_decades": 1.1}, {"celsius": 1000, "log10_per_second": {"r²SCAN+rVV10": 1.5, "HSE06-D3(BJ)": 2.4, "rev-vdW-DF2": 2.4, "RPBE": -0.6}, "spread_in_decades": 0.9}]}, {"of": "From the adsorbed complex over the saddle. The molecule can desorb instead, so this doesn't rank gases by how readily they react.", "rates": [{"celsius": 400, "log10_per_second": {"r²SCAN+rVV10": 9.4, "HSE06-D3(BJ)": 9.8, "rev-vdW-DF2": 10.9, "RPBE": null}, "spread_in_decades": 1.5}, {"celsius": 600, "log10_per_second": {"r²SCAN+rVV10": 10.0, "HSE06-D3(BJ)": 10.3, "rev-vdW-DF2": 11.1, "RPBE": null}, "spread_in_decades": 1.1}, {"celsius": 800, "log10_per_second": {"r²SCAN+rVV10": 10.3, "HSE06-D3(BJ)": 10.6, "rev-vdW-DF2": 11.3, "RPBE": null}, "spread_in_decades": 1.0}, {"celsius": 1000, "log10_per_second": {"r²SCAN+rVV10": 10.6, "HSE06-D3(BJ)": 10.8, "rev-vdW-DF2": 11.4, "RPBE": null}, "spread_in_decades": 0.8}]}, {"of": "Backwards from the path's end over the saddle.", "rates": [{"celsius": 400, "log10_per_second": {"r²SCAN+rVV10": -5.8, "HSE06-D3(BJ)": -5.7, "rev-vdW-DF2": -4.3, "RPBE": -4.4}, "spread_in_decades": 1.5}, {"celsius": 600, "log10_per_second": {"r²SCAN+rVV10": -1.5, "HSE06-D3(BJ)": -1.5, "rev-vdW-DF2": -0.4, "RPBE": -0.4}, "spread_in_decades": 1.1}, {"celsius": 800, "log10_per_second": {"r²SCAN+rVV10": 1.1, "HSE06-D3(BJ)": 1.2, "rev-vdW-DF2": 2.1, "RPBE": 2.0}, "spread_in_decades": 1.0}, {"celsius": 1000, "log10_per_second": {"r²SCAN+rVV10": 3.0, "HSE06-D3(BJ)": 3.0, "rev-vdW-DF2": 3.8, "RPBE": 3.7}, "spread_in_decades": 0.8}]}]}, "states": {"about": "All of these are r²SCAN+rVV10's, unless a key names another method. An atom's number is its place in the cell, and a bonded neighbour is any atom within about 1.3 times the sum of the covalent radii, which at a saddle can be a mere contact. Energies count from the surface before the step, with any arriving gas far away. An imaginary wavenumber is from DFT's curvature along a direction that the optimiser's model gave, so its size is a lower limit. Stiff vibrations are the harmonic ones above 1300 cm⁻¹, of the atoms around the reacting bonds alone. Bader's charges are left out where their basins were doubtful, and on a slab with covalent bonds between like atoms, where their signs can mislead. Löwdin's are on another scale, and are too positive by the electrons that their orbitals miss, as their mean shows. Atoms' moments are Hirshfeld's. A slab's gap and edges are those of the whole thin slab at its k-points, surface states and underside included, so they aren't the material's own. Those points omit Γ, so they can overstate even the slab's gap, and serve only to compare states. Where a molecule has no bound empty level, its LUMO is a state of its box. The dipole is the whole cell's, and is positive where its positive end is on top.", "in_order": [{"state": "the surface before the step", "is": "a minimum", "stiff_vibrations_per_cm": [2157, 2160], "bonded_neighbours_Å": {"Si11": "Si27 2.34, Si23 2.34, Si12 2.40", "Si15": "Si31 2.34, Si27 2.34, Si16 2.40"}, "loewdin_charges_e": {"Si11": 0.03, "Si15": 0.02, "mean of all atoms": 0.04}, "moments_muB": {"cell": 0.0, "Si15": -0.57, "Si11": 0.57}, "gap_eV": {"r²SCAN+rVV10": 1.24, "HSE06-D3(BJ)": 1.55}, "band_edges_from_the_vacuum_eV": {"r²SCAN+rVV10": {"highest_filled": -5.13, "lowest_empty": -3.89}, "HSE06-D3(BJ)": {"highest_filled": -5.3, "lowest_empty": -3.74}}, "dipole_e_Å": 0.19}, {"state": "the arriving gas", "is": "a molecule of SiH₂Cl₂", "lengths_Å": {"Si159–Cl160": 2.04}, "stiff_vibrations_per_cm": [2268, 2280], "bonded_neighbours_Å": {"Si159": "H162 1.47, H163 1.47, Cl160 2.04, Cl161 2.04", "Cl160": "Si159 2.04"}, "loewdin_charges_e": {"Si159": 0.97, "Cl160": -0.24, "mean of all atoms": 0.07}, "homo_lumo_gap_eV": {"r²SCAN+rVV10": 7.38, "HSE06-D3(BJ)": 8.03}}, {"state": "the adsorbed complex", "is": "a minimum off the path, the lowest that was found with the gas whole, which may lie at another site", "energy_eV": -0.37, "lengths_Å": {"Si159–Cl160": 2.04, "Si159–Si15": 3.68, "Si159–H157": 2.89}, "stiff_vibrations_per_cm": [2158, 2160, 2245, 2271], "bonded_neighbours_Å": {"Si15": "Si27 2.34, Si31 2.34, Si16 2.39", "H157": "Si14 1.49", "Si159": "H163 1.47, H162 1.48, Cl160 2.04, Cl161 2.05", "Cl160": "Si159 2.04"}, "loewdin_charges_e": {"Si15": 0.02, "H157": -0.07, "Si159": 0.92, "Cl160": -0.22, "mean of all atoms": 0.04}, "moments_muB": {"cell": 0.0, "Si11": 0.55, "Si15": -0.51}, "gap_eV": {"r²SCAN+rVV10": 1.19, "HSE06-D3(BJ)": 1.51}, "dipole_e_Å": 0.16}, {"state": "the path's start", "is": "a minimum", "energy_eV": -0.16, "lengths_Å": {"Si159–Si11": 3.99, "Cl160–Si15": 2.64, "Si159–Cl160": 2.11}}, {"state": "the saddle", "is": "a saddle", "energy_eV": -0.02, "lengths_Å": {"Si159–Si11": 3.17, "Cl160–Si15": 2.39, "Si159–Cl160": 2.19}, "angles_deg": {"Cl160–Si159–Si11": 87, "Si159–Cl160–Si15": 113}, "imaginary_wavenumber_per_cm": 129, "stiff_vibrations_per_cm": [2139, 2160, 2224, 2242], "bonded_neighbours_Å": {"Si11": "Si27 2.36, Si23 2.40, Si12 2.43", "Si15": "Si27 2.33, Si31 2.35, Si16 2.40, Cl160 2.39", "Si159": "H163 1.47, H162 1.48, Cl161 2.04, Cl160 2.19", "Cl160": "Si159 2.19, Si15 2.39"}, "loewdin_charges_e": {"Si11": -0.22, "Si15": 0.26, "Si159": 0.85, "Cl160": -0.09, "mean of all atoms": 0.04}, "gap_eV": {"r²SCAN+rVV10": 1.33, "HSE06-D3(BJ)": 1.74}, "dipole_e_Å": 0.25}, {"state": "the path's end", "is": "a minimum", "energy_eV": -2.52, "lengths_Å": {"Si159–Si11": 2.35, "Cl160–Si15": 2.09, "Si159–Cl160": 3.67}, "stiff_vibrations_per_cm": [2160, 2163, 2210, 2230], "bonded_neighbours_Å": {"Si11": "Si159 2.35, Si27 2.36, Si23 2.36, Si12 2.42", "Si15": "Cl160 2.09, Si31 2.35, Si27 2.35, Si16 2.41", "Si159": "H162 1.48, H163 1.48, Cl161 2.07, Si11 2.35", "Cl160": "Si15 2.09"}, "loewdin_charges_e": {"Si11": -0.02, "Si15": 0.36, "Si159": 0.63, "Cl160": -0.25, "mean of all atoms": 0.04}, "gap_eV": {"r²SCAN+rVV10": 1.96, "HSE06-D3(BJ)": 2.41}, "dipole_e_Å": 0.02}]}, "structures": {"about": "Positions in Å of the reacting groups and the atoms that hold them, with the vacuum along +z. The slab is periodic in its plane, so two bonded atoms may be printed a cell apart. The minima and saddles are r²SCAN+rVV10's.", "the path's start": "Si11 8.29 7.66 15.30; Si12 10.71 7.68 15.02; Si15 8.49 11.46 14.63; Si16 10.86 11.51 14.94; Si23 7.82 5.85 13.81; Si27 7.78 9.42 13.79; Si31 7.77 13.49 13.73; Si159 6.21 10.21 17.57; Cl160 7.84 11.48 17.19; Cl161 6.79 8.77 18.86; H162 5.22 11.07 18.23; H163 5.79 9.67 16.27", "the saddle": "Si11 8.31 7.76 15.24; Si12 10.73 7.70 15.01; Si15 8.48 11.44 14.70; Si16 10.86 11.51 14.94; Si23 7.81 5.87 13.84; Si27 7.82 9.46 13.67; Si31 7.76 13.48 13.79; Si159 6.41 9.40 17.18; Cl160 7.85 11.05 16.97; Cl161 6.95 7.99 18.55; H162 5.46 10.21 17.97; H163 5.78 9.13 15.88", "the path's end": "Si11 8.38 7.70 14.99; Si12 10.80 7.69 15.00; Si15 8.42 11.53 14.93; Si16 10.83 11.53 14.98; Si23 7.79 5.76 13.78; Si27 7.80 9.60 13.72; Si31 7.79 13.47 13.76; Si159 7.13 7.86 16.98; Cl160 7.69 11.49 16.89; Cl161 6.18 6.06 17.34; H162 7.91 8.21 18.19; H163 6.04 8.85 16.77"}, "run_times": ["relaxations with the learned potential PET-MAD and D3(BJ) (158 atoms): 51 s on 8 vCPUs (AMD EPYC).", "r²SCAN+rVV10 relaxation in our DFT code, with the learned potential PET-MAD choosing the steps, 8 runs (158 to 163 atoms): 43 to 562 s each on 16 vCPUs (AMD EPYC, Intel Xeon).", "r²SCAN+rVV10 single point in our DFT code, with a search for lower electronic states, 11 runs (158 to 163 atoms): 140 to 326 s each on 16 vCPUs (AMD EPYC).", "search for the step's paths with the learned potential PET-MAD and D3(BJ) (163 atoms): 1,796 s on 16 vCPUs (Intel Xeon).", "r²SCAN+rVV10 relaxation of a molecule in our DFT code, with the learned potential PET-MAD choosing the steps (5 atoms): 17 s on 8 vCPUs (AMD EPYC).", "r²SCAN+rVV10 single point of a molecule in our DFT code, with a search for lower electronic states (5 atoms): 21 s on 8 vCPUs (AMD EPYC).", "r²SCAN+rVV10 search for saddles and their ends in our DFT code, with the learned potential PET-MAD choosing the steps (163 atoms): 4,414 s on 16 vCPUs (AMD EPYC).", "rev-vdW-DF2 single point of a molecule in our DFT code, with a search for lower electronic states (5 atoms): 11 s on 8 vCPUs (AMD EPYC).", "RPBE single point of a molecule in our DFT code, with a search for lower electronic states (5 atoms): 7 s on 8 vCPUs (AMD EPYC).", "HSE06-D3(BJ) single point of a molecule in our DFT code, with a search for lower electronic states (5 atoms): 16 s on 8 vCPUs (AMD EPYC).", "rev-vdW-DF2 single point in our DFT code, with a search for lower electronic states (158 atoms): 150 s on 16 vCPUs (AMD EPYC).", "RPBE single point in our DFT code, with a search for lower electronic states (158 atoms): 111 s on 16 vCPUs (AMD EPYC).", "HSE06-D3(BJ) single point in our DFT code, with a search for lower electronic states (158 atoms): 21 s on one H200.", "rev-vdW-DF2 single points on 3 structures in our DFT code, with a search for lower electronic states (163 atoms): 456 s on 16 vCPUs (AMD EPYC).", "RPBE single points on 3 structures in our DFT code, with a search for lower electronic states (163 atoms): 416 s on 16 vCPUs (AMD EPYC).", "HSE06-D3(BJ) single points on 3 structures in our DFT code, with a search for lower electronic states (163 atoms): 80 s on one H200.", "r²SCAN+rVV10 force constants by finite differences in our DFT code, 4 runs (158 to 163 atoms): 1,285 to 4,065 s each on 16 vCPUs (AMD EPYC).", "r²SCAN+rVV10 force constants by finite differences in our DFT code (5 atoms): 58 s on 8 vCPUs (AMD EPYC)."]}